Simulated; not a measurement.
{"material": "Hf0.5Zr0.5O2 with Er on 6.25% of the cation sites and compensating vacancies on 1.56% of the O sites, as a (111) film at 0% biaxial strain", "series": ["Hf0.5Zr0.5O2 with 2 X on cation sites and 1 anion vacancy, in a cell of 32 formula units, as a (111) film at 0% strain: the element X changes", "Fluorite oxides with 2 Er on cation sites and 1 anion vacancy, in a cell of 32 formula units, as a (111) film at 0% strain: the host changes", "Hf0.5Zr0.5O2 with 2 Er on cation sites and 1 anion vacancy, in a cell of 32 formula units, as a (111) film: the strain changes"], "method": "Plane-wave PAW DFT in our DFT code, with static nuclei, in a neutral periodic cell of 32 formula units, Hf15Zr15Er2O63. Structures were searched with the learned potential PET-MAD, which also proposed the steps, and relaxed on r²SCAN+rVV10's forces at the k-point (¼, ¼, ¼). Values in r²SCAN, PBEsol and LDA are each relaxed again in that functional, on its own lattice, and HSE06's are single points on the r²SCAN+rVV10 structures. Energies, gaps and charges are taken on four k-points that include Γ, after a search for lower electronic states, which also tries spin in the main method, and in the others if the gap is narrow. A gap is between the last filled and the first empty level there, a defect's included. The smooth cutoff is centred at 570 eV, or 510 eV in HSE06. The film is a bulk cell with no surfaces, whose plane is held at this strain from the same composition's stress-free polar phase (positive is tensile). It can stretch and shear out of that plane. The polar phase's long axis is a, its polar and spacer layers alternate along b, and its polar axis is c. Space groups are those of the pure oxides. Each phase was tested for a plateau by relaxing its atoms further, towards 0.001 eV/Å, and then its cell if they moved, and any fall of over 0.5 meV per formula unit was kept. The cations are in one fixed quasi-random arrangement. The 4f shell of Er is held in the core. Coordinations are Hoppe's effective ones, with their weighted bond lengths. PET-MAD tried each compensating vacancy or guest anion on each site in turn, separately in each stress-free phase. The search for the tetragonal phase leans against forms in which Hf and Zr lose their eighth bond, and of two searches for a sevenfold phase, one that keeps it whole is preferred to one that half collapses. Each rival phase is clamped to the same plane, in the lowest of the orientations that fit it best. The polar phase has the film's named orientation, and is listed again in its own lowest one, which is the fair match for its rivals. Lattices are in the first one's axes. The orientations that are tried follow the pure phase's shape and symmetry, so with dopants or vacancies an untried one can lie lower. The other methods keep the main one's orientations, which needn't be their lowest, as the functionals differ in how far they favour a denser one. A phase that wasn't found may last in an orientation that fits less well. Two cells' levels are lined up by the mean electrostatic potential at their O atoms. There is no vibrational, surface or interface energy.", "known_errors": ["The checks against measurements give mean differences, for r²SCAN+rVV10 unless another method is named. Our marks were set beforehand. A value's is in brackets, and changes between compositions or stresses have to be within 50% of their size, with 80% going the right way.", "The polar phase's lattice constants, against measured ones of HfO2 with Ce, Y or Zr and of ZrO2: 0.6% off on 16 values (mark 1%). This met our marks.", "The HSE06 gap, against a film of Hf0.5Zr0.5O2: 6% too high on 1 value (mark 10%). This met our marks.", "The tetragonal phase's energy over the monoclinic's at 0 K, against the heats of that change in hot HfO2 and ZrO2: 28% too high on 2 values (mark 30%); the change is 98% off. This missed our marks.", "Whether the dopants with which one lab found a high remanent polarisation (Y, La, Sr, Ba, Nd, Sm and Er) favour polar over monoclinic HfO2, at 6.25%, more than those with a low one (Al, Ga, In, Mg, Co and Ni): 42 of 42 pairs go the right way. This met our marks. The order within either group wasn't tested.", "Which way HfO2's phases move with more Y, Sr, Ba, Mg or Ce, against experiment: 5 of 6 go the right way. This met our marks. The wrong one is Mg's.", "Other dopants weren't checked, nor the effects of vacancies or strain.", "VASP's r²SCAN+rVV10 differs by 6% on 23 energies (of 36 meV per formula unit on average).", "In undoped crystals, on 33 energies (of 47 meV per formula unit on average), the differences from the RPA are 6% for r²SCAN+rVV10, 33% for r²SCAN, 13% for PBEsol, 35% for LDA and 50% for HSE06.", "A doped cell's stress-free phases are searched twice, the second time harder. So a lower form may remain.", "Another quasi-random arrangement of the dopants changed 84 energies between phases by 24% on average, and 28 meV per formula unit at most."], "doubts": ["Some of these results are doubtful; see the notes after them."], "energy_over_the_polar_phase_meV_per_formula_unit": {"monoclinic (P2₁/c)": {"r²SCAN+rVV10": 43.7, "r²SCAN": 26.7, "PBEsol": 34.9, "HSE06": 15.2, "methods_agree_on_the_sign": "yes among these, but there is no value in LDA"}, "antipolar orthorhombic (Pbca)": {"r²SCAN+rVV10": -13.1, "r²SCAN": -9.7, "PBEsol": -10.4, "LDA": -12.2, "HSE06": -6.9, "methods_agree_on_the_sign": "yes"}, "tetragonal (P4₂/nmc)": {"r²SCAN+rVV10": 21.9, "r²SCAN": 26.9, "PBEsol": 20.9, "LDA": 6.2, "HSE06": 24.9, "methods_agree_on_the_sign": "yes"}, "best-oriented polar": {"r²SCAN+rVV10": 0.0, "r²SCAN": 0.0, "PBEsol": 0.0, "LDA": 0.0, "HSE06": 0.0, "methods_agree_on_the_sign": "too close to tell"}}, "lowest_of_these": {"r²SCAN+rVV10": "antipolar", "r²SCAN": "antipolar", "PBEsol": "antipolar", "LDA": "antipolar", "HSE06": "antipolar"}, "changes": {"from": "Hf0.5Zr0.5O2 with Er on 6.25% of the cation sites and compensating vacancies on 1.56% of the O sites, stress-free", "the monoclinic (P2₁/c) phase's energy over that of the polar phase in the film's named orientation, in meV per formula unit": {"r²SCAN+rVV10": 73.2, "r²SCAN": 73.9, "PBEsol": 82.0, "HSE06": 74.3, "methods_agree_on_the_sign": "yes among these, but there is no value in LDA"}, "the antipolar orthorhombic (Pbca) phase's energy over that of the polar phase in the film's named orientation, in meV per formula unit": {"r²SCAN+rVV10": 0.0, "r²SCAN": 0.0, "PBEsol": 0.0, "LDA": 0.0, "HSE06": -0.2, "methods_agree_on_the_sign": "too close to tell"}, "the tetragonal (P4₂/nmc) phase's energy over that of the polar phase in the film's named orientation, in meV per formula unit": {"r²SCAN+rVV10": 2.1, "r²SCAN": 1.3, "PBEsol": 2.0, "LDA": 3.5, "HSE06": 1.7, "methods_agree_on_the_sign": "too close to tell"}, "the polar phase's gap, in eV": {"r²SCAN+rVV10": 0.0, "r²SCAN": 0.0, "PBEsol": 0.01, "LDA": 0.0, "HSE06": 0.0, "methods_agree_on_the_sign": "too close to tell"}, "the polar phase's last filled and first empty levels, in eV": {"HSE06": [0.01, 0.0]}}, "phases": {"polar orthorhombic (Pca2₁)": {"search": "PET-MAD relaxed 17 starts, of which 17 kept this phase, and r²SCAN+rVV10 refined 1.", "r²SCAN+rVV10": {"a_b_c_A": [5.255, 5.057, 5.096], "angles_deg": [89.9, 90.0, 90.0], "volume_per_cation_site_A3": 33.85, "by_element": {"Er": {"coordination": 6.4, "bond_A": 2.248, "bader_charge_e": 2.2}, "Hf": {"coordination": 6.7, "bond_A": 2.131, "bader_charge_e": 2.73}, "Zr": {"coordination": 6.6, "bond_A": 2.142, "bader_charge_e": 2.69}, "O": {"coordination": 3.4, "bond_A": 2.14, "bader_charge_e": -1.36}}, "mean_anion_shifts_from_fluorite_A": {"tetragonal_along_a": 0.343, "polar_along_c": 0.271, "antipolar_along_c": 0.267}, "mean_stress_in_the_plane_GPa": 0.2, "rms_shift_from_the_pure_phase_A": 0.09}, "r²SCAN": {"a_b_c_A": [5.271, 5.068, 5.111], "angles_deg": [89.9, 90.0, 90.0]}, "PBEsol": {"a_b_c_A": [5.246, 5.05, 5.09], "angles_deg": [89.9, 90.0, 90.0]}, "LDA": {"a_b_c_A": [5.2, 5.013, 5.047], "angles_deg": [89.9, 90.0, 90.0]}, "gap_eV": {"r²SCAN+rVV10": 3.78, "r²SCAN": 3.86, "PBEsol": 3.39, "LDA": 3.35, "HSE06": 4.89}, "lowest_sites_found": [{"what": "anion vacancy", "bonded_sites": ["Er", "Hf", "Zr"], "nearest_dopant_A": 2.0}]}, "monoclinic (P2₁/c)": {"search": "PET-MAD relaxed 18 starts, of which 17 kept this phase, and r²SCAN+rVV10 refined 2.", "r²SCAN+rVV10": {"a_b_c_A": [5.097, 5.184, 5.372], "angles_deg": [85.6, 88.7, 90.4], "volume_per_cation_site_A3": 35.37, "by_element": {"Er": {"coordination": 6.5, "bond_A": 2.278, "bader_charge_e": 2.22}, "Hf": {"coordination": 6.2, "bond_A": 2.117, "bader_charge_e": 2.73}, "Zr": {"coordination": 6.2, "bond_A": 2.131, "bader_charge_e": 2.69}, "O": {"coordination": 3.2, "bond_A": 2.133, "bader_charge_e": -1.36}}, "mean_stress_in_the_plane_GPa": 3.6}, "r²SCAN": {"a_b_c_A": [5.107, 5.204, 5.409], "angles_deg": [85.3, 88.5, 90.4]}, "PBEsol": {"a_b_c_A": [5.091, 5.185, 5.379], "angles_deg": [85.4, 88.5, 90.3]}, "gap_eV": {"r²SCAN+rVV10": 4.28, "r²SCAN": 4.35, "PBEsol": 3.86, "HSE06": 5.4}, "last_filled_and_first_empty_levels'_shifts_from_the_polar_phase_eV": {"HSE06": [-0.08, 0.43]}, "lowest_sites_found": [{"what": "anion vacancy", "bonded_sites": ["Hf", "Hf", "Zr"], "nearest_dopant_A": 3.6}]}, "antipolar orthorhombic (Pbca)": {"search": "PET-MAD relaxed 22 starts, of which 22 kept this phase, and r²SCAN+rVV10 refined 2.", "r²SCAN+rVV10": {"a_b_c_A": [5.251, 5.032, 5.095], "angles_deg": [90.2, 90.0, 90.4], "volume_per_cation_site_A3": 33.65, "by_element": {"Er": {"coordination": 6.4, "bond_A": 2.247, "bader_charge_e": 2.2}, "Hf": {"coordination": 6.8, "bond_A": 2.134, "bader_charge_e": 2.73}, "Zr": {"coordination": 6.7, "bond_A": 2.147, "bader_charge_e": 2.69}, "O": {"coordination": 3.4, "bond_A": 2.143, "bader_charge_e": -1.36}}, "mean_stress_in_the_plane_GPa": 0.5}, "r²SCAN": {"a_b_c_A": [5.262, 5.046, 5.11], "angles_deg": [90.2, 90.1, 90.4]}, "PBEsol": {"a_b_c_A": [5.243, 5.027, 5.088], "angles_deg": [90.2, 90.0, 90.3]}, "LDA": {"a_b_c_A": [5.201, 4.988, 5.045], "angles_deg": [90.2, 90.0, 90.3]}, "gap_eV": {"r²SCAN+rVV10": 3.93, "r²SCAN": 4.02, "PBEsol": 3.52, "LDA": 3.48, "HSE06": 5.05}, "last_filled_and_first_empty_levels'_shifts_from_the_polar_phase_eV": {"HSE06": [-0.1, 0.05]}, "lowest_sites_found": [{"what": "anion vacancy", "bonded_sites": ["Er", "Hf", "Zr"], "nearest_dopant_A": 2.0}]}, "tetragonal (P4₂/nmc)": {"search": "PET-MAD relaxed 19 starts, of which 19 kept this phase, and r²SCAN+rVV10 refined 3.", "r²SCAN+rVV10": {"a_b_c_A": [5.182, 5.075, 5.088], "angles_deg": [89.8, 90.9, 90.7], "volume_per_cation_site_A3": 33.44, "by_element": {"Er": {"coordination": 7.7, "bond_A": 2.306, "bader_charge_e": 2.23}, "Hf": {"coordination": 6.6, "bond_A": 2.136, "bader_charge_e": 2.73}, "Zr": {"coordination": 6.8, "bond_A": 2.159, "bader_charge_e": 2.7}, "O": {"coordination": 3.4, "bond_A": 2.156, "bader_charge_e": -1.36}}, "mean_stress_in_the_plane_GPa": 0.2, "rms_shift_from_the_pure_phase_A": 0.13, "share_of_Hf_and_Zr_with_eight_bonds_of_those_that_vacancies_allow": 0.99}, "r²SCAN": {"a_b_c_A": [5.2, 5.09, 5.101], "angles_deg": [89.8, 90.9, 90.6]}, "PBEsol": {"a_b_c_A": [5.167, 5.069, 5.082], "angles_deg": [89.8, 91.0, 90.8]}, "LDA": {"a_b_c_A": [5.11, 5.028, 5.043], "angles_deg": [89.8, 91.1, 90.9]}, "gap_eV": {"r²SCAN+rVV10": 4.66, "r²SCAN": 4.71, "PBEsol": 4.13, "LDA": 4.06, "HSE06": 5.8}, "last_filled_and_first_empty_levels'_shifts_from_the_polar_phase_eV": {"HSE06": [-0.11, 0.79]}, "lowest_sites_found": [{"what": "anion vacancy", "bonded_sites": ["Hf", "Hf", "Zr", "Zr"], "nearest_dopant_A": 4.0}]}, "best-oriented polar": {"search": "PET-MAD relaxed 21 starts, of which 21 kept this phase, and r²SCAN+rVV10 refined 2.", "r²SCAN+rVV10": {"a_b_c_A": [5.255, 5.057, 5.096], "angles_deg": [89.9, 90.0, 90.0], "volume_per_cation_site_A3": 33.85, "by_element": {"Er": {"coordination": 6.4, "bond_A": 2.248, "bader_charge_e": 2.2}, "Hf": {"coordination": 6.7, "bond_A": 2.131, "bader_charge_e": 2.73}, "Zr": {"coordination": 6.6, "bond_A": 2.142, "bader_charge_e": 2.69}, "O": {"coordination": 3.4, "bond_A": 2.14, "bader_charge_e": -1.36}}, "mean_stress_in_the_plane_GPa": 0.2}, "r²SCAN": {"a_b_c_A": [5.271, 5.068, 5.111], "angles_deg": [89.9, 90.0, 90.0]}, "PBEsol": {"a_b_c_A": [5.246, 5.05, 5.09], "angles_deg": [89.9, 90.0, 90.0]}, "LDA": {"a_b_c_A": [5.2, 5.013, 5.047], "angles_deg": [89.9, 90.0, 90.0]}, "gap_eV": {"r²SCAN+rVV10": 3.78, "r²SCAN": 3.86, "PBEsol": 3.39, "LDA": 3.35, "HSE06": 4.89}, "last_filled_and_first_empty_levels'_shifts_from_the_polar_phase_eV": {"HSE06": [0.0, 0.0]}}, "non-polar orthorhombic (Pbcn)": {"not_found": "It wasn't found without stress, so it wasn't tried as a film."}}, "r²SCAN+rVV10_structure_of_the_polar_phase": {"cell_A": [[10.51, 0.004, 0.013], [-0.011, 10.113, 0.013], [-0.011, 0.004, 10.192]], "fractional_positions": {"Er": "0.0122 0.0054 0.0022; 0.2335 0.5156 0.2582", "Hf": "0.0156 0.0099 0.4985; 0.9812 0.2411 0.7497; 0.0153 0.5093 0.5033; 0.9843 0.7419 0.2499; 0.2645 0.2413 0.5018; 0.2660 0.7443 0.5020; 0.5016 0.2367 0.2595; 0.4855 0.2415 0.7513; 0.5140 0.5096 0.9968; 0.5134 0.5118 0.4966; 0.4840 0.7430 0.2485; 0.7337 0.0090 0.7518; 0.7654 0.2425 0.0000; 0.7676 0.2418 0.5021; 0.7668 0.7386 0.9968", "Zr": "0.9834 0.2441 0.2503; 0.0148 0.5088 0.0000; 0.9828 0.7409 0.7502; 0.2347 0.0114 0.2532; 0.2322 0.0058 0.7448; 0.2592 0.2328 0.9823; 0.2342 0.5080 0.7488; 0.2647 0.7416 0.9981; 0.5159 0.0079 0.0030; 0.5161 0.0062 0.5027; 0.4852 0.7410 0.7500; 0.7404 0.0068 0.2499; 0.7327 0.5111 0.2494; 0.7324 0.5073 0.7481; 0.7664 0.7430 0.5001", "O": "0.1420 0.1510 0.1272; 0.1171 0.1482 0.3760; 0.1309 0.1454 0.6221; 0.1197 0.1484 0.8667; 0.0705 0.4046 0.1754; 0.1762 0.4078 0.4436; 0.0627 0.4116 0.6856; 0.1869 0.4115 0.9363; 0.1267 0.6552 0.1235; 0.1147 0.6491 0.3793; 0.1347 0.6442 0.6249; 0.1159 0.6400 0.8734; 0.0696 0.9129 0.1977; 0.1870 0.9161 0.4374; 0.0645 0.9097 0.6769; 0.1879 0.9053 0.9206; 0.3855 0.1409 0.1268; 0.3712 0.1111 0.3755; 0.3850 0.1094 0.6245; 0.3677 0.1006 0.8728; 0.4170 0.3544 0.4056; 0.3157 0.3375 0.6798; 0.4281 0.3427 0.9272; 0.3859 0.6085 0.1233; 0.3717 0.6185 0.3804; 0.3829 0.6047 0.6251; 0.3669 0.6063 0.8741; 0.3224 0.8501 0.1736; 0.4328 0.8459 0.4262; 0.3192 0.8402 0.6766; 0.4372 0.8398 0.9298; 0.6381 0.1442 0.1287; 0.6215 0.1433 0.3808; 0.6353 0.1455 0.6292; 0.6133 0.1446 0.8787; 0.5520 0.4081 0.1744; 0.6732 0.4037 0.4242; 0.5632 0.4070 0.6728; 0.6785 0.4075 0.9274; 0.6322 0.6444 0.1245; 0.6154 0.6451 0.3741; 0.6315 0.6422 0.6228; 0.6171 0.6441 0.8744; 0.5669 0.9140 0.1835; 0.6842 0.9097 0.4302; 0.5667 0.9105 0.6810; 0.6831 0.9111 0.9319; 0.8803 0.1145 0.1304; 0.8675 0.1069 0.3788; 0.8835 0.1053 0.6251; 0.8597 0.1119 0.8717; 0.8128 0.3461 0.1771; 0.9276 0.3447 0.4294; 0.8157 0.3407 0.6773; 0.9332 0.3387 0.9297; 0.8816 0.6067 0.1247; 0.8656 0.6062 0.3742; 0.8823 0.6060 0.6248; 0.8635 0.5990 0.8743; 0.8198 0.8419 0.1739; 0.9328 0.8418 0.4294; 0.8140 0.8410 0.6799; 0.9286 0.8285 0.9247"}}, "notes_on_the_results": {"doubts": ["The cell that is listed as the monoclinic phase is strongly distorted, and lies 41% of the way to the tetragonal phase.", "In LDA, the monoclinic phase relaxed to a structure nearer to the tetragonal phase. It ended 0.13 Å rms from the pure tetragonal phase, with 0 atoms over 0.7 Å from its sites, and 11% of the way to the polar phase."]}, "run_times": ["one phase's search with PET-MAD, and its r²SCAN+rVV10 relaxations in our DFT code, 10 runs (95 atoms): 553 to 2,681 s each on 8 vCPUs (AMD EPYC).", "tighter r²SCAN+rVV10 relaxations of the phases in our DFT code, 6 runs (95 atoms): 59 to 109 s each on 8 vCPUs (AMD EPYC 9755, Intel Xeon).", "one phase's r²SCAN+rVV10 relaxations in our DFT code as a clamped film, with starts and steps from PET-MAD, 5 runs (95 atoms): 137 to 695 s each on 8 vCPUs (AMD EPYC, AMD EPYC 9755, Intel Xeon).", "r²SCAN+rVV10 single points in our DFT code, with a search for lower electronic states and Bader charges (95 atoms): 1,883 s on 8 vCPUs (AMD EPYC 9755).", "the phases, bands and saddle relaxed again in r²SCAN, in our DFT code, with steps from PET-MAD (95 atoms): 2,262 s on 8 vCPUs (AMD EPYC 9755).", "tighter r²SCAN relaxations of the phases in our DFT code (95 atoms): 544 s on 8 vCPUs (AMD EPYC 9755).", "r²SCAN single points in our DFT code, with a search for lower electronic states (95 atoms): 1,050 s on 8 vCPUs (AMD EPYC 9755).", "the phases, bands and saddle relaxed again in PBEsol, in our DFT code, with steps from PET-MAD (95 atoms): 1,328 s on 8 vCPUs (AMD EPYC 9755).", "tighter PBEsol relaxations of the phases in our DFT code (95 atoms): 216 s on 8 vCPUs (AMD EPYC 9755).", "PBEsol single points in our DFT code, with a search for lower electronic states (95 atoms): 725 s on 8 vCPUs (AMD EPYC 9755).", "the phases, bands and saddle relaxed again in LDA, in our DFT code, with steps from PET-MAD (95 atoms): 1,520 s on 8 vCPUs (AMD EPYC 9755).", "tighter LDA relaxations of the phases in our DFT code (95 atoms): 174 s on 8 vCPUs (AMD EPYC 9755).", "LDA single points in our DFT code, with a search for lower electronic states (95 atoms): 492 s on 8 vCPUs (AMD EPYC 9755).", "HSE06 single points in our DFT code, with a search for lower electronic states (95 atoms): 76 s on one H100."]}